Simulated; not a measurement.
{"formula": "La2Ir3PdSb4", "space_group": "P-4m2", "property": "plasma frequency and Fermi velocity", "method": {"name": "r²SCAN", "program": "The DFT code and BoltzTraP2 26.3.1", "known_error": "In our tests on 28 metals, its plasma frequencies missed the measured ones by 13% in the median and were mostly too high, most of all in the magnets Fe and FeSn, at 1.7 and 2.6 times the measured."}, "notes": ["BoltzTraP2 interpolated the bands from 234 irreducible k-points. The sums over the Fermi surface are at 300 K, without spin–orbit coupling. The plasma frequency is Drude's, unscreened. All electrons are taken to have one mean free path λ, which isn't calculated. Correlations that make electrons heavier are left out."], "structure": {"cell": {"a": 4.63, "c": 10.339}, "sites": [["La", "2g", 0, 0.5, 0.247], ["Ir", "1a", 0, 0, 0], ["Ir", "2g", 0, 0.5, 0.6182], ["Pd", "1b", 0.5, 0.5, 0], ["Sb", "1c", 0.5, 0.5, 0.5], ["Sb", "1d", 0, 0, 0.5], ["Sb", "2g", 0, 0.5, 0.8696]], "relaxed_in": "r²SCAN", "starting_structure": "a calculated one from the Alexandria database"}, "values": {"plasma_frequency_eV": 3.64, "rms_fermi_velocity_1e5_m_per_s": 4.33, "resistivity_times_mean_free_path_1e-16_ohm_m2": 17.4, "lowest_plasma_frequency_eV": 2.43, "highest_plasma_frequency_eV": 4.12, "resistivity_times_mean_free_path_along_best_axis_1e-16_ohm_m2": 13.9, "resistivity_times_mean_free_path_along_worst_axis_1e-16_ohm_m2": 34.6}, "ground_state": {"method": "r²SCAN", "program": "dft", "energy_above_hull_meV_per_atom": 8, "magnetic_order": "none"}, "notes_on_the_results": {"notes": ["The plasma frequency is 4.12 eV in the ab plane and 2.43 along c, with a root mean square of 3.64. On their own k-mesh, these sums have 0.60 states per eV and atom at the Fermi level.", "The resistivity times λ is 13.9 × 10⁻¹⁶ Ω m² in the ab plane and 34.6 along c, with a harmonic mean of 17.4."]}, "run_times": {"this_property": ["r²SCAN single point with band energies (10 atoms, 196 k-points, bands at 42 k-points): 27 s on 4 vCPUs (AMD EPYC).", "r²SCAN single point with band energies, 4 runs (10 atoms, 196 k-points): from 12 s (bands at 105 k-points) to 37 s (bands at 320 k-points) on 16 vCPUs (AMD EPYC), summing to 1.8 min.", "BoltzTraP2, band interpolation and Boltzmann transport, 3 runs (10 atoms, 6 bands): from 4 s (42 irreducible k-points) to 5 s (234 irreducible k-points) on 4 vCPUs (AMD EPYC), summing to 13 s.", "Together these used 31 vCPU-minutes."]}}